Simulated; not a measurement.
{"formula": "MnNi14Sb", "space_group": "P4/mmm", "property": "plasma frequency and Fermi velocity", "method": {"name": "r²SCAN", "program": "The DFT code and BoltzTraP2 26.3.1", "known_error": "In our tests on 28 metals, its plasma frequencies missed the measured ones by 13% in the median and were mostly too high, most of all in the magnets Fe and FeSn, at 1.7 and 2.6 times the measured."}, "notes": ["BoltzTraP2 interpolated the bands from 700 irreducible k-points. The sums over the Fermi surface are at 300 K, without spin–orbit coupling. The plasma frequency is Drude's, unscreened. All electrons are taken to have one mean free path λ, which isn't calculated. Correlations that make electrons heavier are left out.", "These are the figures of the magnetic order that is given, and can change much with that order.", "The remaining notes are on the crystal's structure and ground state.", "r²SCAN can give a metal moments that are too large, or that the real one lacks, and can choose the wrong order."], "structure": {"cell": {"a": 5.031, "c": 7.102}, "sites": [["Mn", "1a", 0, 0, 0], ["Ni", "1b", 0, 0, 0.5], ["Ni", "1d", 0.5, 0.5, 0.5], ["Ni", "2e", 0, 0.5, 0.5], ["Ni", "2f", 0, 0.5, 0], ["Ni", "8r", 0.2465, 0.2465, 0.2619], ["Sb", "1c", 0.5, 0.5, 0]], "relaxed_in": "r²SCAN", "starting_structure": "a calculated one from the Alexandria database"}, "values": {"plasma_frequency_eV": 4.01, "rms_fermi_velocity_1e5_m_per_s": 2.45, "resistivity_times_mean_free_path_1e-16_ohm_m2": 11.0, "lowest_plasma_frequency_eV": 3.97, "highest_plasma_frequency_eV": 4.09, "resistivity_times_mean_free_path_along_best_axis_1e-16_ohm_m2": 10.8, "resistivity_times_mean_free_path_along_worst_axis_1e-16_ohm_m2": 11.3, "spin_polarisation_of_current_percent": 58}, "ground_state": {"method": "r²SCAN", "program": "dft", "energy_above_hull_meV_per_atom": 42, "magnetic_order": "ferromagnetic"}, "notes_on_the_results": {"notes": ["The plasma frequency is 3.97 eV in the ab plane and 4.09 along c, with a root mean square of 4.01.", "The resistivity times λ is 10.8 × 10⁻¹⁶ Ω m² in the ab plane and 11.3 along c, with a harmonic mean of 11.0.", "The mean plasma frequency is 3.56 eV for the majority spin and 1.85 eV for the minority spin, which add in squares. In these sums the two spins have 0.16 and 1.00 states per eV and atom, with root-mean-square velocities of 5.88 and 1.21 × 10⁵ m/s. With one relaxation time, the current's spin polarisation is 58%, in favour of the majority spin."]}, "run_times": {"this_property": ["r²SCAN single point with band energies, 13 runs (16 atoms, 1,210 k-points, spin-polarised): from 34 s (bands at 120 k-points) to 3.8 min (bands at 160 k-points) on 16 vCPUs, summing to 20 min.", "BoltzTraP2, band interpolation and Boltzmann transport, 4 runs (16 atoms, 26 bands): from 8 s (50 irreducible k-points) to 19 s (700 irreducible k-points) on 4 vCPUs (Intel Xeon), summing to 50 s.", "Together these used 5.5 vCPU-hours."]}}